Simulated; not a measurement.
{"material": "Ir(111) on ZnTiO₃(10−14) (ilmenite structure)", "family": "metal films on oxides and halides", "design": {"metal": "Ir(111)", "substrate": "ZnTiO3(10-14)"}, "interface": "Ir(111) on ZnTiO₃(10−14) (ilmenite structure)", "metal_structure": "fcc", "model": "A clean film on a clean face, at 0 K. It is strained to a common cell with at least six of its atoms to a layer, and never to a smaller one or a multiple of that, even where the two lattices match, so it usually meets the face at many different sites. The work of adhesion is the work to part them, or twice the metal's surface energy if that is less. The contact angle follows from it by the Young–Dupré equation.", "method": "r²SCAN+rVV10 with PAW at 450 eV, in the DFT code. The learned potential PET-MAD searched for the face's reconstruction and the film's placing, and DFT relaxed the lowest that it found, with the ceramic's lower half held and the film's outer layers rigid. There is no dipole correction. Each material's crystal and surface energy, and an insulator's band edges, were calculated once beforehand, and aren't among this design's timed runs.", "check_against_measurements": {"summary": "The work of adhesion was compared with published wetting, mostly read at second hand (Harding 1970, Ogino 1973, Li 1992, Gladkikh 2015, and others). Nearly all is of liquid drops, whose works were divided by 0.78, the median ratio of the liquids' measured tensions to the calculated surface energies. On 46 pairs, changes were 0.73 J/m² off, against 0.84 for predicting none, but changes of substrate alone were no better than predicting none, and Fe, Co and Ni on silica came out about 1 J/m² too low. So the least change is supported only for a change of metal. A single contact angle, fitted to all pairs, does better, at 0.60. Pairs that reacted in the laboratory were left out, though some are allowed here, such as Ti on MgO. The angle was not scored, and the height and the barrier are unchecked. Three pairs that were found later, on Y₂O₃ and BaTiO₃, were missed by 0.4 to 0.6 J/m², and leave those figures nearly as they are. Only 16 of the listed crystals were compared, so the rest are unchecked, as are films of Sb, Bi and compounds.", "properties": {"work of adhesion": {"bar": "missed, with an error in a change of 0.73 J/m² where at most 0.45 was allowed, and 73% of signs right where 80% were needed", "least_change_taken_as_resolved": "0.8 J/m²"}}, "failed": {"a work of adhesion's change between two substrates": "an error in a change of 0.68 J/m², against a bar of 0.45 and 0.60 for predicting no change"}}, "known_limit": "The work to part is the strained film's, while the metal's surface energy is the unstrained one. The contact angle, the cap on the work of adhesion and any interface energy therefore mix the two, and may be biased where the strain changes the film's area by over 5%, as it does in this cell. The size of that bias wasn't calculated.", "warnings": ["There is no Hubbard U, and no spin unless the metal is a magnet, so electrons that pass to the oxide's cations are poorly described."], "work_of_adhesion_J_per_m2": 1.48, "work_to_part_J_per_m2": 1.48, "work_to_part_before_sides_relax_J_per_m2": 2.55, "work_to_part_by_PET_MAD_J_per_m2": 0.9, "given_back_as_sides_relax_J_per_m2": {"film": 0.1, "ceramic": 0.97}, "contact_angle_degrees": 119, "metal_surface_energy_J_per_m2": 2.91, "ceramic_surface_energy_mean_of_both_faces_J_per_m2": 1.14, "first_layer_above_highest_ceramic_atom_angstrom": 1.58, "first_layer_to_nearest_ceramic_atom": {"Ir–O": {"least_angstrom": 1.95, "mean_angstrom": 2.51, "film_atoms": 11, "film_atoms_near_the_least": 7, "near_means_within_angstrom": 0.35}, "Ir–Ti": {"least_angstrom": 2.65, "mean_angstrom": 3.45, "film_atoms": 11, "film_atoms_near_the_least": 1, "near_means_within_angstrom": 0.35}, "Ir–Zn": {"least_angstrom": 2.62, "mean_angstrom": 3.19, "film_atoms": 11, "film_atoms_near_the_least": 5, "near_means_within_angstrom": 0.35}}, "in_the_top_angstrom_of_a_cell_of_the_bare_face": "3 O and 1 Ti", "area_angstrom2": 75.3, "film_principal_strains": [0.0645, 0.01], "angle_as_laid_between_film_shortest_in_plane_bond_and_face_shortest_repeat_degrees": 13.8, "k_mesh": [4, 3, 1], "electron_barrier_with_HSE06_edges_eV": 1.79, "ceramic_HSE06_gap_on_its_mesh_eV": 4.86, "barrier_range_over_the_middle_atoms_eV": 0.29, "barrier_definition": "The bulk's HSE06 conduction edge, lined up on the electrostatic potential at the slab's middle atoms, less the slab's r²SCAN+rVV10 Fermi level. The range is the span of those atoms' line-ups. That span is between single sites of a thin, relaxed slab, and isn't the mean's error. In 173 test designs the innermost atoms alone moved the mean by at most about 0.25 eV.", "bulk_HSE06_and_r2SCAN_edges_seconds_on_16_CPUs": 42, "crystals": ["ZnTiO₃ is indexed in R-3, with a = 5.060 Å, c = 13.821 Å, as DFT relaxed it. It started from the Materials Project's entry mp-14142, which PET-MAD relaxed first."], "structure_relaxed_by_PET_MAD": {"cell_angstrom": [[-6.152, -4.184, 0.0], [5.69, -8.368, 0.0], [0.0, 0.0, 29.712]], "elements": ["O", "O", "O", "O", "O", "O", "Ti", "Ti", "Zn", "Zn", "Zn", "Zn", "Ti", "Ti", "O", "O", "O", "O", "O", "O", "O", "O", "O", "O", "O", "O", "Ti", "Ti", "Zn", "Zn", "Zn", "Zn", "Ti", "Ti", "O", "O", "O", "O", "O", "O", "O", "O", "O", "O", "O", "O", "Ti", "Ti", "Zn", "Zn", "Zn", "Zn", "Ti", "Ti", "O", "O", "O", "O", "O", "O", "O", "O", "O", "O", "O", "O", "Ti", "Ti", "Zn", "Zn", "Zn", "Zn", "Ti", "Ti", "O", "O", "O", "O", "O", "O", "Ir", "Ir", "Ir", "Ir", "Ir", "Ir", "Ir", "Ir", "Ir", "Ir", "Ir", "Ir", "Ir", "Ir", "Ir", "Ir", "Ir", "Ir", "Ir", "Ir", "Ir", "Ir", "Ir", "Ir", "Ir", "Ir", "Ir", "Ir", "Ir", "Ir", "Ir", "Ir", "Ir", "Ir", "Ir", "Ir", "Ir", "Ir", "Ir", "Ir", "Ir", "Ir", "Ir", "Ir"], "positions_angstrom": [[-3.957, -4.591, 5.5], [-1.112, -8.775, 5.5], [-0.514, -1.215, 6.198], [2.331, -5.399, 6.198], [-1.511, -6.246, 6.19], [1.334, -10.43, 6.19], [-2.61, -8.197, 6.454], [-5.455, -4.013, 6.454], [0.375, -6.016, 6.655], [-2.47, -1.832, 6.655], [0.262, -2.823, 7.048], [3.107, -7.007, 7.048], [-2.854, -5.19, 6.8], [-0.009, -9.374, 6.8], [-3.925, -6.884, 7.012], [-1.08, -11.068, 7.012], [-1.778, -3.585, 7.207], [1.068, -7.768, 7.207], [-4.551, -4.4, 7.992], [-1.706, -8.584, 7.992], [0.366, -4.707, 8.17], [3.211, -8.891, 8.17], [-2.322, -5.554, 8.869], [0.523, -9.738, 8.869], [-0.21, -2.211, 8.982], [2.635, -6.394, 8.982], [-1.335, -4.007, 9.166], [1.51, -8.191, 9.166], [-4.381, -6.072, 9.307], [-1.536, -10.256, 9.307], [-1.666, -7.312, 9.562], [-4.511, -3.128, 9.562], [1.358, -5.218, 9.673], [-1.487, -1.034, 9.673], [-2.563, -2.799, 9.889], [0.282, -6.983, 9.889], [2.386, -3.672, 9.955], [5.231, -7.856, 9.955], [-0.287, -4.438, 10.688], [2.558, -8.621, 10.688], [-4.413, -4.87, 10.926], [-1.554, -9.042, 10.952], [-0.924, -1.467, 11.627], [1.946, -5.64, 11.62], [-2.163, -6.524, 11.674], [0.712, -10.697, 11.715], [-3.178, -8.296, 11.961], [-0.355, -12.464, 11.92], [-0.194, -6.249, 11.906], [2.67, -10.381, 11.975], [-0.252, -3.229, 12.277], [2.633, -7.378, 12.287], [-3.468, -5.432, 12.42], [-0.59, -9.575, 12.464], [1.681, -2.949, 12.673], [4.557, -7.108, 12.626], [-2.443, -3.81, 12.714], [0.479, -7.971, 12.719], [-5.07, -4.609, 13.451], [-2.188, -8.71, 13.502], [-0.174, -5.006, 13.48], [2.735, -9.185, 13.633], [-2.885, -5.846, 14.418], [0.022, -9.898, 14.392], [-0.758, -2.424, 14.431], [2.185, -6.622, 14.387], [-1.949, -4.202, 14.548], [1.122, -8.397, 14.533], [1.209, -2.168, 15.034], [3.934, -6.129, 15.279], [-2.161, -7.574, 15.246], [0.606, -11.681, 14.966], [0.787, -5.469, 14.951], [3.844, -9.508, 15.145], [-3.198, -3.236, 15.504], [-0.071, -7.177, 15.508], [1.847, -4.054, 15.545], [4.861, -7.973, 15.453], [-0.753, -4.644, 15.863], [2.15, -8.885, 16.049], [-0.717, -11.836, 17.623], [-5.084, -13.692, 17.732], [-3.409, -11.316, 17.757], [0.339, -14.399, 17.684], [2.047, -12.14, 17.636], [-2.348, -14.123, 17.801], [1.343, -17.021, 17.652], [3.013, -14.857, 17.73], [-1.405, -16.768, 17.775], [3.995, -17.502, 17.594], [-0.43, -19.507, 17.677], [-2.158, -12.422, 19.892], [-0.431, -10.178, 19.785], [-4.899, -12.042, 19.879], [-1.154, -15.135, 19.866], [0.58, -12.765, 19.803], [-3.893, -14.715, 19.888], [-0.164, -17.781, 19.831], [1.552, -15.457, 19.874], [-2.896, -17.367, 19.856], [2.541, -18.125, 19.822], [4.26, -15.87, 19.861], [-3.64, -13.087, 21.998], [-1.92, -10.804, 21.998], [-0.2, -8.522, 21.998], [-2.648, -15.749, 21.998], [-0.928, -13.467, 21.998], [0.792, -11.185, 21.998], [-1.655, -18.412, 21.998], [0.065, -16.129, 21.998], [1.785, -13.847, 21.998], [1.058, -18.792, 21.998], [2.778, -16.51, 21.998], [-0.685, -11.819, 24.212], [-5.118, -13.72, 24.212], [-3.398, -11.438, 24.212], [0.308, -14.481, 24.212], [2.027, -12.199, 24.212], [-2.405, -14.101, 24.212], [1.3, -17.144, 24.212], [3.02, -14.862, 24.212], [-1.412, -16.763, 24.212], [4.013, -17.524, 24.212], [-0.42, -19.426, 24.212]]}, "structure_relaxed_by_DFT": {"cell_angstrom": [[-6.152, -4.184, 0.0], [5.69, -8.368, 0.0], [0.0, 0.0, 29.712]], "elements": ["O", "O", "O", "O", "O", "O", "Ti", "Ti", "Zn", "Zn", "Zn", "Zn", "Ti", "Ti", "O", "O", "O", "O", "O", "O", "O", "O", "O", "O", "O", "O", "Ti", "Ti", "Zn", "Zn", "Zn", "Zn", "Ti", "Ti", "O", "O", "O", "O", "O", "O", "O", "O", "O", "O", "O", "O", "Ti", "Ti", "Zn", "Zn", "Zn", "Zn", "Ti", "Ti", "O", "O", "O", "O", "O", "O", "O", "O", "O", "O", "O", "O", "Ti", "Ti", "Zn", "Zn", "Zn", "Zn", "Ti", "Ti", "O", "O", "O", "O", "O", "O", "Ir", "Ir", "Ir", "Ir", "Ir", "Ir", "Ir", "Ir", "Ir", "Ir", "Ir", "Ir", "Ir", "Ir", "Ir", "Ir", "Ir", "Ir", "Ir", "Ir", "Ir", "Ir", "Ir", "Ir", "Ir", "Ir", "Ir", "Ir", "Ir", "Ir", "Ir", "Ir", "Ir", "Ir", "Ir", "Ir", "Ir", "Ir", "Ir", "Ir", "Ir", "Ir", "Ir", "Ir"], "positions_angstrom": [[-3.957, -4.591, 5.5], [-1.112, -8.775, 5.5], [-0.514, -1.215, 6.198], [2.331, -5.399, 6.198], [-1.511, -6.246, 6.19], [1.334, -10.43, 6.19], [-2.61, -8.197, 6.454], [-5.455, -4.013, 6.454], [0.375, -6.016, 6.655], [-2.47, -1.832, 6.655], [0.262, -2.823, 7.048], [3.107, -7.007, 7.048], [-2.854, -5.19, 6.8], [-0.009, -9.374, 6.8], [-3.925, -6.884, 7.012], [-1.08, -11.068, 7.012], [-1.778, -3.585, 7.207], [1.068, -7.768, 7.207], [-4.551, -4.4, 7.992], [-1.706, -8.584, 7.992], [0.366, -4.707, 8.17], [3.211, -8.891, 8.17], [-2.322, -5.554, 8.869], [0.523, -9.738, 8.869], [-0.21, -2.211, 8.982], [2.635, -6.394, 8.982], [-1.335, -4.007, 9.166], [1.51, -8.191, 9.166], [-4.381, -6.072, 9.307], [-1.536, -10.256, 9.307], [-1.666, -7.312, 9.562], [-4.511, -3.128, 9.562], [1.358, -5.218, 9.673], [-1.487, -1.034, 9.673], [-2.563, -2.799, 9.889], [0.282, -6.983, 9.889], [2.386, -3.672, 9.955], [5.231, -7.856, 9.955], [-0.287, -4.438, 10.688], [2.558, -8.621, 10.688], [-4.41, -4.868, 10.916], [-1.543, -9.039, 10.935], [-0.926, -1.466, 11.613], [1.953, -5.643, 11.597], [-2.161, -6.533, 11.652], [0.718, -10.701, 11.688], [-3.174, -8.298, 11.952], [-0.347, -12.471, 11.919], [-0.198, -6.256, 11.895], [2.67, -10.385, 11.98], [-0.243, -3.22, 12.286], [2.643, -7.376, 12.296], [-3.458, -5.434, 12.416], [-0.579, -9.581, 12.447], [1.697, -2.954, 12.656], [4.571, -7.105, 12.617], [-2.444, -3.815, 12.695], [0.48, -7.969, 12.714], [-5.062, -4.614, 13.432], [-2.172, -8.72, 13.48], [-0.177, -5.003, 13.434], [2.724, -9.199, 13.623], [-2.873, -5.83, 14.4], [0.043, -9.903, 14.37], [-0.741, -2.431, 14.374], [2.208, -6.621, 14.318], [-1.944, -4.188, 14.536], [1.123, -8.405, 14.517], [1.216, -2.173, 15.08], [3.953, -6.126, 15.23], [-2.167, -7.581, 15.221], [0.61, -11.694, 14.958], [0.809, -5.477, 14.882], [3.867, -9.525, 15.124], [-3.193, -3.158, 15.436], [-0.062, -7.158, 15.452], [1.868, -4.072, 15.485], [4.871, -7.971, 15.404], [-0.712, -4.63, 15.801], [2.214, -8.737, 16.049], [-0.73, -11.863, 17.558], [-5.11, -13.701, 17.654], [-3.435, -11.371, 17.645], [0.327, -14.408, 17.644], [2.064, -12.127, 17.568], [-2.336, -14.135, 17.74], [1.353, -17.035, 17.586], [3.002, -14.862, 17.66], [-1.4, -16.781, 17.697], [3.986, -17.511, 17.546], [-0.457, -19.538, 17.61], [-2.156, -12.421, 19.806], [-0.436, -10.203, 19.699], [-4.88, -12.057, 19.794], [-1.156, -15.194, 19.787], [0.584, -12.761, 19.722], [-3.901, -14.75, 19.802], [-0.159, -17.813, 19.744], [1.544, -15.499, 19.792], [-2.884, -17.389, 19.77], [2.529, -18.184, 19.719], [4.253, -15.87, 19.769], [-3.642, -13.118, 21.906], [-1.922, -10.835, 21.906], [-0.202, -8.553, 21.906], [-2.65, -15.78, 21.906], [-0.93, -13.498, 21.906], [0.79, -11.216, 21.906], [-1.657, -18.442, 21.906], [0.063, -16.16, 21.906], [1.783, -13.878, 21.906], [1.056, -18.823, 21.906], [2.775, -16.541, 21.906], [-0.687, -11.85, 24.12], [-5.12, -13.751, 24.12], [-3.4, -11.469, 24.12], [0.305, -14.512, 24.12], [2.025, -12.23, 24.12], [-2.407, -14.132, 24.12], [1.298, -17.175, 24.12], [3.018, -14.892, 24.12], [-1.415, -16.794, 24.12], [4.011, -17.555, 24.12], [-0.422, -19.457, 24.12]]}, "run_times": ["search of a film's placings with PET-MAD (124 atoms): 127 s on 16 vCPUs (AMD EPYC).", "r²SCAN+rVV10 relaxation of a slab, 5 runs (44 to 124 atoms): 67 to 966 s each on 16 vCPUs (AMD EPYC, Intel Xeon).", "r²SCAN+rVV10 levels of a slab (124 atoms): 121 s on 16 vCPUs (AMD EPYC)."]}